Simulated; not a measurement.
{"formula": "Mg3Ni6Si2", "space_group": "Im-3m", "property": "Bader charges", "method": {"name": "r²SCAN, with Bader's analysis of the density", "program": "our DFT code", "known_error": "In our tests on over 100 crystals, our DFT code's and VASP's mean charges of an element differed by 0.01 e in the median, and by about 0.3 e at most, in perchlorates, where our DFT code's match a calculation with all the electrons."}, "notes": ["A Bader charge is not an oxidation state: in a salt it's usually smaller, and in an alloy it also counts how the atoms share the space.", "Our own script averages the atoms' charges, and gives any maximum of the density on a bond between two like atoms of a non-metal or metalloid to those atoms.", "Electrons between the atoms, as in an electride, count as an atom's unless the density has a maximum there."], "structure": {"cell": {"a": 8.37}, "sites": [["Mg", "12e", 0.2936, 0, 0], ["Ni", "24h", 0, 0.3261, 0.3261], ["Si", "8c", 0.25, 0.25, 0.25]], "relaxed_in": "r²SCAN", "starting_structure": "a calculated one from the Alexandria database"}, "values": {"mean_charges_e": {"Mg": 1.54, "Ni": -0.75, "Si": -0.06}, "mean_basin_volumes_Å3": {"Mg": 6.9, "Ni": 15.3, "Si": 17.0}}, "ground_state": {"method": "r²SCAN", "program": "our DFT code", "energy_above_hull_meV_per_atom": 63, "magnetic_order": "none"}, "run_times": {"this_property": ["Our DFT code, r²SCAN single point with Bader charges (22 atoms, 7×7×7 k-mesh): 1.7 min on 4 vCPUs (Intel Xeon)."]}}